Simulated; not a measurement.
{"formula": "Ba4Zn2In", "space_group": "R-3m", "property": "magnetic moments under pressure", "method": {"name": "r²SCAN, from cells of slightly less and more volume with the shape and atoms relaxed, at 0 K", "program": "dft", "known_error": "In our tests of r²SCAN on three strongly magnetic metals, the net moment's fall with pressure was within 12% of the measured one in two of them, but three times too small in YFe₂, and in 29 crystals whose d ln m/d ln V was 1 or more, another meta-GGA found no magnetic order in half, and typically differed by a factor of two in the rest."}, "caution": "The crystal's structure or ground state is in some doubt; see the notes after the results.", "structure": {"cell": {"a": 5.876, "c": 28.537}, "sites": [["Ba", "6c", 0, 0, 0.1244], ["Ba", "6c", 0, 0, 0.3764], ["Zn", "6c", 0, 0, 0.2517], ["In", "3a", 0, 0, 0]], "relaxed_in": "r²SCAN", "starting_structure": "a calculated one from the Alexandria database"}, "values": {"log_moment_slope_with_log_volume": 4.08, "hydrostatic_bulk_modulus_GPa": 16.3}, "ground_state": {"method": "r²SCAN", "program": "dft", "energy_above_hull_meV_per_atom": 73, "magnetic_order": "ferromagnetic", "kind_of_order_is_decided_in_this_method": false}, "notes_on_the_results": {"notes": ["With 0.5% less and more volume (steps of 0.005 in ln V), and the shape and atoms relaxed, in the same magnetic order, the pressure changes by +0.082 and −0.081 GPa, which is a bulk modulus of 16.3 GPa. Each 1% of volume changes a by 0.32% and c by 0.37%.", "The integral of the spin density's size, which is 0.21 μB per atom, changes by −2.14% when squeezed and by +1.94% when stretched, so d ln m/d ln V is 4.08. The net moment changes by −0.0163 and +0.0144 μB per formula unit.", "The usual steps of 2%, with a looser tolerance on the forces, were set aside, since their pressures changed unevenly and a cell's spin density had fallen by over half, or doubled. That may be the crystal's own response, in which case these results hold only for small changes of volume, or it may be numerical, as where a run ends in a higher electronic state.", "The three cells that give the values were all relaxed in the DFT code. The run times, inputs and messages also cover those of the larger steps.", "The remaining notes are on the crystal's structure and ground state.", "The magnetic order is undecided, since the lowest states are too close to rank with confidence. DFT often gives a metal weak moments that the real one lacks, so this one's may not be real."]}, "run_times": {"this_property": ["r²SCAN relaxation in a fixed cell, 9 runs (7 atoms, 338 k-points, spin-polarised): from 31 s (1 step) to 89 s (4 steps) on 16 vCPUs (Intel Xeon), summing to 9.0 min.", "r²SCAN relaxation in a fixed cell, 3 runs (7 atoms, 338 k-points, spin-polarised): from 83 s to 2.7 min (both of those: 1 step) on 4 vCPUs (Intel Xeon), summing to 5.7 min.", "Together these used 2.8 vCPU-hours."]}}